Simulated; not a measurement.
{"formula": "AgSeF5", "space_group": "Cc", "property": "Raman spectrum", "method": {"name": "harmonic modes at Γ, from force constants, Born charges and Raman tensors by perturbation theory in r²SCAN, with Placzek's formula for a powder's areas at 532 nm and 300 K, off resonance", "program": "The DFT code, with our own scripts for the modes, their symmetries and their areas", "known_error": "In our tests on 40 insulators, half of 110 measured Raman lines were met within 1.4%, and nine in ten within 7%; the line of largest area was the one that is measured strongest in 8 of 10 crystals (whose spectra we took from memory), and no efficiency was set against a measured one."}, "notes": ["Strongest means of largest area. Widths aren't calculated, and a narrow line may stand taller.", "Only a few kinds of bond are examined in naming a mode's motion, so it may also stretch others.", "Polar modes are given at their transverse frequencies, with only the Raman area that is scattered within about 15 cm⁻¹ of those. Their longitudinal and oblique waves scatter at other frequencies, and are left out of the lines, the total and the shares.", "Stability away from Γ wasn't calculated.", "The remaining notes are on the crystal's structure and ground state.", "r²SCAN puts Cu's and Ag's filled d levels too high, so such a compound's gap is typically 1 to 2 eV too narrow, and can close."], "caution": "Some of these results are doubtful; see the notes after them.", "structure": {"cell": {"a": 7.794, "b": 6.174, "c": 8.667, "beta": 104.75}, "sites": [["Ag", "4a", 0, 0.0406, 0], ["Se", "4a", 0.0019, 0.4643, 0.7516], ["F", "4a", 0.1029, 0.4163, 0.5998], ["F", "4a", 0.0905, 0.2582, 0.2556], ["F", "4a", 0.2174, 0.3666, 0.8802], ["F", "4a", 0.3134, -0.05, 0.082], ["F", "4a", 0.4385, 0.3338, 0.222]], "relaxed_in": "r²SCAN", "starting_structure": "a calculated one from the Alexandria database"}, "values": {"lines_allowed_by_symmetry": 39, "strongest_line_cm-1": 507, "strongest_line_percent_of_area": 26, "strongest_line_efficiency_1e-9_per_cm_per_sr": 140, "total_efficiency_1e-9_per_cm_per_sr": 540, "lines": [{"frequency_cm-1": 14, "symmetry": "A″", "area_percent_of_strongest": null, "kinetic_energy_and_motion": "F 44%, Ag 38%, Se 17%"}, {"frequency_cm-1": 38, "symmetry": "A′", "area_percent_of_strongest": null, "kinetic_energy_and_motion": "Ag 68%, F 19%"}, {"frequency_cm-1": 46, "symmetry": "A′", "area_percent_of_strongest": null, "kinetic_energy_and_motion": "F 59%, Ag 26%, Se 16%"}, {"frequency_cm-1": 51, "symmetry": "A″", "area_percent_of_strongest": 9, "kinetic_energy_and_motion": "Ag 56%, F 44%"}, {"frequency_cm-1": 67, "symmetry": "A″", "area_percent_of_strongest": 3, "kinetic_energy_and_motion": "F 45%, Ag 36%, Se 20%"}, {"frequency_cm-1": 73, "symmetry": "A′", "area_percent_of_strongest": 6, "kinetic_energy_and_motion": "Ag 42%, F 39%, Se 19%"}, {"frequency_cm-1": 77, "symmetry": "A′", "area_percent_of_strongest": 21, "kinetic_energy_and_motion": "F 78%; turns SeF₅ groups"}, {"frequency_cm-1": 78, "symmetry": "A″", "area_percent_of_strongest": 8, "kinetic_energy_and_motion": "F 53%, Se 39%; shifts SeF₅ groups"}, {"frequency_cm-1": 96, "symmetry": "A″", "area_percent_of_strongest": 7, "kinetic_energy_and_motion": "F 48%, Ag 46%"}, {"frequency_cm-1": 100, "symmetry": "A″", "area_percent_of_strongest": 3, "kinetic_energy_and_motion": "F 61%, Ag 31%"}, {"frequency_cm-1": 103, "symmetry": "A′", "area_percent_of_strongest": 4, "kinetic_energy_and_motion": "Ag 50%, F 39%"}, {"frequency_cm-1": 115, "symmetry": "A′", "area_percent_of_strongest": 20, "kinetic_energy_and_motion": "F 91%; turns SeF₅ groups"}, {"frequency_cm-1": 134, "symmetry": "A′", "area_percent_of_strongest": 5, "kinetic_energy_and_motion": "F 76%; turns SeF₅ groups"}, {"frequency_cm-1": 141, "symmetry": "A″", "area_percent_of_strongest": 13, "kinetic_energy_and_motion": "F 71%, Se 24%"}, {"frequency_cm-1": 148, "symmetry": "A″", "area_percent_of_strongest": "<1", "kinetic_energy_and_motion": "F 62%, Ag 37%"}, {"frequency_cm-1": 170, "symmetry": "A″", "area_percent_of_strongest": "<1", "kinetic_energy_and_motion": "F 94%; bends SeF₅ groups"}, {"frequency_cm-1": 170, "symmetry": "A′", "area_percent_of_strongest": 2, "kinetic_energy_and_motion": "F 96%; bends SeF₅ groups"}, {"frequency_cm-1": 216, "symmetry": "A″", "area_percent_of_strongest": "<1", "kinetic_energy_and_motion": "F 96%; bends SeF₅ groups"}, {"frequency_cm-1": 229, "symmetry": "A′", "area_percent_of_strongest": 2, "kinetic_energy_and_motion": "F 94%; bends SeF₅ groups"}, {"frequency_cm-1": 232, "symmetry": "A″", "area_percent_of_strongest": "<1", "kinetic_energy_and_motion": "F 97%; bends SeF₅ groups"}, {"frequency_cm-1": 241, "symmetry": "A′", "area_percent_of_strongest": 1, "kinetic_energy_and_motion": "F 94%; bends SeF₅ groups"}, {"frequency_cm-1": 269, "symmetry": "A′", "area_percent_of_strongest": 18, "kinetic_energy_and_motion": "F 99%; bends SeF₅ groups"}, {"frequency_cm-1": 273, "symmetry": "A″", "area_percent_of_strongest": 14, "kinetic_energy_and_motion": "F 98%; bends SeF₅ groups"}, {"frequency_cm-1": 308, "symmetry": "A′", "area_percent_of_strongest": 8, "kinetic_energy_and_motion": "F 66%, Se 34%; bends SeF₅ groups"}, {"frequency_cm-1": 313, "symmetry": "A″", "area_percent_of_strongest": 1, "kinetic_energy_and_motion": "F 68%, Se 32%; bends SeF₅ groups"}, {"frequency_cm-1": 369, "symmetry": "A″", "area_percent_of_strongest": 8, "kinetic_energy_and_motion": "F 88%; bends SeF₅ groups"}, {"frequency_cm-1": 370, "symmetry": "A′", "area_percent_of_strongest": 5, "kinetic_energy_and_motion": "F 87%; bends SeF₅ groups"}, {"frequency_cm-1": 384, "symmetry": "A′", "area_percent_of_strongest": 6, "kinetic_energy_and_motion": "F 69%, Se 31%; stretches Se–F antisymmetrically"}, {"frequency_cm-1": 389, "symmetry": "A′", "area_percent_of_strongest": 6, "kinetic_energy_and_motion": "F 70%, Se 30%; bends SeF₅ groups"}, {"frequency_cm-1": 390, "symmetry": "A″", "area_percent_of_strongest": 3, "kinetic_energy_and_motion": "F 68%, Se 32%; stretches Se–F antisymmetrically"}, {"frequency_cm-1": 397, "symmetry": "A″", "area_percent_of_strongest": "<1", "kinetic_energy_and_motion": "F 90%; bends SeF₅ groups"}, {"frequency_cm-1": 423, "symmetry": "A′", "area_percent_of_strongest": 5, "kinetic_energy_and_motion": "F 87%; stretches Se–F antisymmetrically"}, {"frequency_cm-1": 439, "symmetry": "A′", "area_percent_of_strongest": 29, "kinetic_energy_and_motion": "F 89%; stretches Se–F antisymmetrically"}, {"frequency_cm-1": 444, "symmetry": "A″", "area_percent_of_strongest": 10, "kinetic_energy_and_motion": "F 96%; stretches Se–F antisymmetrically"}, {"frequency_cm-1": 481, "symmetry": "A″", "area_percent_of_strongest": "<1", "kinetic_energy_and_motion": "F 70%, Se 29%; stretches Se–F antisymmetrically"}, {"frequency_cm-1": 498, "symmetry": "A″", "area_percent_of_strongest": 5, "kinetic_energy_and_motion": "F 95%; stretches Se–F"}, {"frequency_cm-1": 507, "symmetry": "A′", "area_percent_of_strongest": 100, "kinetic_energy_and_motion": "F 99%; stretches Se–F"}, {"frequency_cm-1": 663, "symmetry": "A′", "area_percent_of_strongest": 57, "kinetic_energy_and_motion": "F 82%, Se 18%; stretches Se–F"}, {"frequency_cm-1": 684, "symmetry": "A″", "area_percent_of_strongest": 3, "kinetic_energy_and_motion": "F 80%, Se 20%; stretches Se–F"}], "optical_modes_by_where_symmetry_allows_them": {"Raman and infrared": "19A′ + 20A″"}, "mean_electronic_permittivity": 2.64}, "ground_state": {"method": "r²SCAN", "program": "dft", "energy_above_hull_meV_per_atom": 9, "magnetic_order": "none"}, "notes_on_the_results": {"notes": ["Its lines under 50 cm⁻¹ aren't counted among the strongest, in the shares or in the efficiencies. They lie close to the laser's own line, and their areas go nearly as the inverse square of an unsure frequency. As calculated, and in percent of the strongest line above 50 cm⁻¹, those areas are 63 at 14, 18 at 38 and 6 at 46 cm⁻¹.", "In the vibration at 507 cm⁻¹, with the largest move of an atom taken as 0.1 Å, the first-order changes of length include −0.06 to +0.11 Å for Se–F (1.72 to 1.91 Å long, and changing most at 1.84).", "For the three strongest lines above 50 cm⁻¹, the sites with at least 15% of the kinetic energy are: F2 (33%), F5 (20%), F3 (17%) and F4 (16%) in the A′ line at 507 cm⁻¹; F1 (71%) and Se (18%) in the A′ line at 663 cm⁻¹; F3 (40%) and F2 (36%) in the A′ line at 439 cm⁻¹. An element's sites are numbered in the structure's order.", "The lowest frequency is too near zero to tell whether the crystal would distort, since for such a vibration a real one under 20 cm⁻¹ can't be told from an imaginary one.", "The polar mode at 14 cm⁻¹ is so soft that a small error in the forces would move it far.", "The remaining notes are on the crystal's structure and ground state.", "The crystal's relaxation moved far from the starting structure.", "The crystal lies 9 meV per atom above another structure of this formula, one built by analogy with a form of TlTeF₅, in space group Pnma."]}, "run_times": {"this_property": ["r²SCAN DFPT Γ-point phonons, permittivity and Born charges with their ground state (14 atoms, 48 k-points, further k-points of its own for the field's response): 38 s on 16 vCPUs (AMD EPYC).", "r²SCAN DFPT Raman tensors and χ⁽²⁾ with their ground state (14 atoms, 32 k-points, 48-point k-mesh for the density and further k-points of its own for the field's response): 45 s on 16 vCPUs (Intel Xeon).", "Together these used 22 vCPU-minutes."]}}